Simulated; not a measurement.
{"formula": "Hf2Fe3Ge", "space_group": "R-3m", "property": "Bader charges", "method": {"name": "r²SCAN, with Bader's analysis of the density", "program": "our DFT code", "known_error": "In our tests on over 100 crystals, our DFT code's and VASP's mean charges of an element differed by 0.01 e in the median, and by about 0.3 e at most, in perchlorates, where our DFT code's match a calculation with all the electrons."}, "notes": ["A Bader charge is not an oxidation state: in a salt it's usually smaller, and in an alloy it also counts how the atoms share the space.", "Our own script averages the atoms' charges, and gives any maximum of the density on a bond between two like atoms of a non-metal or metalloid to those atoms.", "Electrons between the atoms, as in an electride, count as an atom's unless the density has a maximum there.", "The values leave out spin–orbit coupling.", "The remaining notes are on the crystal's structure and ground state.", "r²SCAN puts the magnetic metals Cr, Fe and Co too low in energy beside many of their compounds, so one that has been made can seem unstable, most of all where that element is among its competing phases.", "r²SCAN can give a metal moments that are too large, or that the real one lacks, and can choose the wrong order."], "caution": "The crystal's structure or ground state is in some doubt; see the notes after the results.", "values": {"mean_charges_e": {"Hf": 1.32, "Fe": -0.57, "Ge": -0.93}, "mean_basin_volumes_Å3": {"Hf": 14.3, "Fe": 14.1, "Ge": 16.9}}, "structure": {"cell": {"a": 4.959, "c": 12.36}, "sites": [["Hf", "6c", 0, 0, 0.3782], ["Fe", "9d", 0.5, 0, 0.5], ["Ge", "3a", 0, 0, 0]], "relaxed_in": "r²SCAN", "starting_structure": "a calculated one from the Alexandria database"}, "ground_state": {"method": "r²SCAN", "program": "our DFT code", "energy_above_hull_meV_per_atom": 40, "magnetic_order": "ferromagnetic"}, "notes_on_the_results": {"notes": ["The remaining notes are on the crystal's structure and ground state.", "Another structure of this formula, one built by analogy with a form of Zr₂Fe₃Ge, in space group P6_3/mmc, lies 30 meV per atom below the crystal."]}, "run_times": {"this_property": ["Our DFT code, r²SCAN single point with Bader charges (6 atoms, 1,024 k-points, spin-polarised): 1.7 min on 4 vCPUs (Intel Xeon)."]}}